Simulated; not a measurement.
{"formula": "RbAuSe2", "space_group": "P4/mbm", "property": "band gap under pressure", "method": {"name": "r²SCAN+rVV10, from cells of slightly less and more volume with the shape and atoms relaxed, at 0 K", "program": "dft", "known_error": "In our tests of r²SCAN on nine mostly stiff crystals without moments, the gap's dE/d ln V was on average 1.0 eV from the measured one and its dE/dP 7 meV per GPa, though a soft crystal's error per GPa can be many times that."}, "notes": ["The slopes leave out spin–orbit coupling, which can change them.", "The remaining notes are on the crystal's structure and ground state.", "The gap in r²SCAN+rVV10 is typically 20 to 30% too narrow, by our tests."], "caution": "Some of these results are doubtful; see the notes after them.", "values": {"gap_slope_with_pressure_meV_per_GPa": -43.4, "gap_slope_with_log_volume_eV": 1.07, "least_direct_gap_slope_with_log_volume_eV": 0.32, "hydrostatic_bulk_modulus_GPa": 24.5}, "structure": {"cell": {"a": 7.891, "c": 3.706}, "sites": [["Rb", "2a", 0, 0, 0], ["Au", "2d", 0, 0.5, 0], ["Se", "4h", 0.1488, 0.6488, 0.5]], "relaxed_in": "r²SCAN+rVV10", "starting_structure": "a calculated one, made by putting other elements into a structure from the Materials Project or the Crystallography Open Database and relaxing it with the learned potential PET-OMat"}, "ground_state": {"method": "r²SCAN+rVV10", "program": "dft", "energy_above_hull_meV_per_atom": 0, "band_gap_eV": 1.11, "band_gap_with_spin_orbit_eV": 1.1, "magnetic_order": "none"}, "notes_on_the_results": {"notes": ["With 2% less and more volume (steps of 0.02 in ln V), and the shape and atoms relaxed, the pressure changes by +0.52 and −0.46 GPa, which is a bulk modulus of 24.5 GPa. Each 1% of volume changes a by 0.45% and c by 0.10%.", "The r²SCAN+rVV10 gap changes by −22 meV when squeezed and by +20 meV when stretched, so dE/d ln V is 1.07 eV and dE/dP is −43.4 meV per GPa.", "The least direct gap changes by −7 meV when squeezed and by +6 meV when stretched, so its dE/d ln V is 0.32 eV and its dE/dP is −13.0 meV per GPa.", "A slope of under 1 eV in the volume is within the method's error, so even its sign is unsure.", "The remaining notes are on the crystal's structure and ground state.", "Learned potentials relaxed some other structures of this formula and put them higher, and DFT didn't calculate them, so one may still be lower."]}, "run_times": {"this_property": ["r²SCAN+rVV10 relaxation in a fixed cell, 5 runs (8 atoms, 160 k-points): from 5 s (3 steps) to 14 s (1 step) on 16 vCPUs, summing to 42 s.", "r²SCAN+rVV10 single point with band energies, 3 runs (8 atoms, 54 k-points): from 11 s (bands at 29 k-points) to 12 s (bands at 36 k-points) on 4 vCPUs (Intel Xeon), summing to 34 s.", "Together these used 13 vCPU-minutes."]}}